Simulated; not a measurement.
{"formula": "WPd4Pt", "space_group": "P2/m", "property": "Bader charges", "method": {"name": "r²SCAN, with Bader's analysis of the density", "program": "our DFT code", "known_error": "In our tests on over 100 crystals, our DFT code's and VASP's mean charges of an element differed by 0.01 e in the median, and by about 0.3 e at most, in perchlorates, where our DFT code's match a calculation with all the electrons."}, "notes": ["Sites are numbered by element in the order of the structure's list, and are given only where an element's atoms differ by 0.05 e or more.", "A Bader charge is not an oxidation state: in a salt it's usually smaller, and in an alloy it also counts how the atoms share the space.", "Our own script averages the atoms' charges, and gives any maximum of the density on a bond between two like atoms of a non-metal or metalloid to those atoms.", "Electrons between the atoms, as in an electride, count as an atom's unless the density has a maximum there.", "The values leave out spin–orbit coupling."], "structure": {"cell": {"a": 4.815, "b": 2.767, "c": 6.759, "beta": 90.68}, "sites": [["W", "1a", 0, 0, 0], ["Pd", "2m", 0.323, 0, 0.3285], ["Pd", "2n", 0.165, 0.5, 0.6719], ["Pt", "1e", 0.5, 0.5, 0]], "relaxed_in": "r²SCAN", "starting_structure": "a calculated one from the Alexandria database"}, "values": {"mean_charges_e": {"W": 1.05, "Pd": -0.13, "Pt": -0.54}, "charges_of_unlike_sites_e": {"Pd1": -0.09, "Pd2": -0.17}, "mean_basin_volumes_Å3": {"W": 13.6, "Pd": 15.0, "Pt": 16.6}}, "ground_state": {"method": "r²SCAN", "program": "our DFT code", "energy_above_hull_meV_per_atom": 75, "magnetic_order": "none"}, "run_times": {"this_property": ["Our DFT code, r²SCAN single point with Bader charges (6 atoms, 900 k-points): 42 s on 4 vCPUs (Intel Xeon)."]}}